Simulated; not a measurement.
{"formula": "YGaS3", "space_group": "Ama2", "property": "point defect", "of": {"defect": "Ga on S's site", "site": ["S", "4b", 0.25, 0.0713, 0.7063]}, "method": {"name": "HSE06 supercell at one k-point, with the atoms held where r²SCAN+rVV10 left them after a search in PBEsol, and corrected for its size", "program": "VASP 6.6.1, with our DFT code for the band gap and the permittivities, and pydefect 0.10.1 for the correction"}, "notes": ["Charges from +3 to −3 were calculated, in a supercell of 50 atoms whose images lie 10.0 Å apart. There, at one mean-value k-point, away from Γ, VASP relaxed 24 defect structures with PBEsol, and then, with r²SCAN+rVV10, the best at each charge that the defect held. A relaxation stops, often at its first step in the second functional, once it is predicted to gain under 4 meV more in the first or 8 meV in the second, and that gain is counted. One that runs out of steps may have up to 50 meV left. The size correction (after Kumagai and Oba) uses a static permittivity of 5.8 to 11.4 by axis. Of three sites it is on the one that is lowest at a charge of −3, by 1.68 and 2.29 eV in PBEsol. Its other charges were started only there, and on another site its levels may differ.", "The remaining notes are on the crystal's structure and ground state.", "The gap in r²SCAN+rVV10 is typically 20 to 30% too narrow, by our tests."], "caution": "Some of these results are doubtful; see the notes after them.", "structure": {"cell": {"a": 3.861, "b": 20.722, "c": 6.328}, "sites": [["Y", "4b", 0.25, 0.1698, 0], ["Ga", "4b", 0.25, 0.3834, 0.0646], ["S", "4b", 0.25, 0.0713, 0.7063], ["S", "4b", 0.25, 0.2822, 0.2301], ["S", "4b", 0.25, 0.39, 0.7133]], "relaxed_in": "r²SCAN+rVV10", "starting_structure": "a calculated one from the Alexandria database"}, "values": {"host_band_gap_eV": 2.85, "stable_charges": [3, 1, -1, -2], "further_charges_may_be_stable": true, "transition_levels": [{"charges": "+3/+1", "above_valence_band_eV": 1.38, "below_conduction_band_eV": 1.47}, {"charges": "+1/-1", "above_valence_band_eV": 2.17, "below_conduction_band_eV": 0.68}, {"charges": "-1/-2", "above_valence_band_eV": 2.72, "below_conduction_band_eV": 0.12}]}, "ground_state": {"method": "r²SCAN+rVV10", "program": "our DFT code", "energy_above_hull_meV_per_atom": 63, "magnetic_order": "none"}, "notes_on_the_results": {"notes": ["VASP then ran HSE06 on eight of the defect's structures and on the perfect cell, with the atoms held. Those are the states that were stable in r²SCAN or might become so, and the hybrid hasn't tested any other charge. The valence-band top is the perfect cell's highest level, moved by r²SCAN's step from its k-point to the true top, and the gap of 2.8 eV is HSE06's by our DFT code.", "As the Fermi level rises through the gap, the defect's charge goes from +3 to +1, then −1, then −2. (+3/+1) lies 1.38 eV above the valence-band top and 1.47 eV below the conduction-band bottom. It takes more than one electron at once (negative U), and there the charge +2 lies 0.45 eV higher. (+1/−1) lies 2.17 eV above the valence-band top and 0.68 eV below the conduction-band bottom. It takes more than one electron at once, but there the charge 0 lies 0.07 eV higher, so near that a negative U isn't shown. (−1/−2) lies 2.72 eV above the valence-band top and 0.12 eV below the conduction-band bottom.", "Counting from the valence-band top, the study from r²SCAN+rVV10's energies, in the same gap, has (+3/+1) at 1.24 eV; (+1/0) at 1.98 eV; (0/−1) at 2.18 eV; (−1/−2) at 2.51 eV. That study's energy at a charge of 0 isn't plain r²SCAN's, whose self-interaction tends to spread a carrier. The trapped electron's energy is taken from its orbital, as calculated in the same structure without that carrier. Not all of that study's levels are settled.", "At a charge of −2, with one unpaired electron and 59% of the atoms' spin on one Ga and one Y, it has 3 Ga at 2.40 to 2.45 Å and 1 Y at 3.00 Å, where S had 2 Ga at 2.33 Å and 1 Y at 2.76 Å, and lies 0.4 Å off the site, and one Ga atom has moved 1.3 Å towards the defect's site. At a charge of −1, it has 2 S at 2.84 to 2.95 Å, 2 Ga at 2.86 to 2.91 Å and 1 Y at 2.98 Å, where S had 2 Ga at 2.33 Å and 1 Y at 2.76 Å, and lies 1.2 Å off the site. At a charge of +1, it has 2 Ga at 2.45 to 2.56 Å and 1 S at 2.51 Å, where S had 2 Ga at 2.33 Å and 1 Y at 2.76 Å (of which 1 Y is now 3.76 Å away), and lies 0.8 Å off the site. At a charge of +3, it has 4 S at 2.69 to 3.22 Å, where S had 2 Ga at 2.33 Å and 1 Y at 2.76 Å (of which 1 Y is now 3.73 Å away and 2 Ga are now 4.66 to 4.77 Å away), and lies 2.3 Å off the site, and 2 Ga atoms have moved 0.7 Å away from the defect's site.", "With self-interaction taken out, the study in r²SCAN traps an electron 0.86 eV from the conduction-band bottom, at a charge of 0. Methods can differ by half an eV or more on such a carrier, even on one structure.", "That near the conduction-band bottom, and at so high a charge, (−1/−2) may not lie in the gap at all, given the error of the correction for the cell's size.", "No charge more positive than +3 was calculated, though it may reach one, so a level may be missing. At a charge of +3 it has moved so far that it is really an interstitial beside a vacancy. Only the nearest neighbours are listed, so longer bonds may be left out.", "HSE06 often makes so wide a gap too narrow, by a few tenths of an eV or, in the widest, by over 2 eV, so levels may lie further from one edge or both than is given, and one just inside the true gap may be missed."], "on_the_method": {"known_error": "This sort of defect wasn't checked systematically, but donors' levels deeper than 0.1 eV were 0.3 eV from measured ones on average, and anion vacancies' 0.5 eV."}}, "run_times": {"this_property": ["Our DFT code, r²SCAN single point, 2 runs (10 atoms): 8 s (36 k-points) and 15 s (144 k-points) on 4 vCPUs (AMD EPYC).", "Our DFT code, r²SCAN single point with band energies, 2 runs (10 atoms, 36 k-points): 12 s (bands at 9 k-points) and 25 s (bands at 61 k-points) on 4 vCPUs (AMD EPYC).", "Our DFT code, HSE06 single point with band energies (10 atoms, 36 k-points, bands at 1 k-point): 29 s on 16 vCPUs (AMD EPYC).", "Our DFT code, r²SCAN single point with band energies (10 atoms, 72 k-points, bands at 4 k-points): 17 s on 4 vCPUs (Intel Xeon).", "Our DFT code, r²SCAN DFPT Γ-point phonons, permittivity and Born charges with their ground state (10 atoms, 60 k-points, further k-points of its own for the field's response): 22 s on 16 vCPUs (AMD EPYC).", "pydefect, finite-size charge corrections, 36 runs: 2 to 3 s each on 4 vCPUs (AMD EPYC), summing to 81 s.", "Its runs, timed or not, include those on the perfect crystal, and the semilocal search for the defect's structures."]}}